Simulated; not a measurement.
{"formula": "Sb16S3", "space_group": "R-3m", "property": "band gap", "method": {"name": "HSE06, without phonons or spin–orbit coupling, but for the values that name the coupling", "program": "dft", "known_error": "In our tests HSE06 closed several narrow gaps, of up to 0.3 eV, and an optical one of 0.75 eV. A zero can also be false where the real crystal has a lower symmetry."}, "notes": ["The calculation keeps the crystal's symmetry, so it could miss a gap that needs orbitals or charges to order, or atoms to pair."], "structure": {"cell": {"a": 4.232, "c": 106.214}, "sites": [["Sb", "6c", 0, 0, 0.0484], ["Sb", "6c", 0, 0, 0.1004], ["Sb", "6c", 0, 0, 0.1594], ["Sb", "6c", 0, 0, 0.2107], ["Sb", "6c", 0, 0, 0.2703], ["Sb", "6c", 0, 0, 0.3183], ["Sb", "6c", 0, 0, 0.4191], ["Sb", "6c", 0, 0, 0.4706], ["S", "3a", 0, 0, 0], ["S", "6c", 0, 0, 0.3603]], "relaxed_in": "r²SCAN+rVV10", "starting_structure": "a guess, made by putting other elements into another crystal's structure, and relaxing or resizing it with learned potentials"}, "values": {"band_gap_eV": 0.0, "band_gap_with_spin_orbit_eV": 0.0}, "ground_state": {"method": "r²SCAN+rVV10", "program": "dft", "energy_above_hull_meV_per_atom": 41, "band_gap_eV": 0.0, "band_gap_with_spin_orbit_eV": 0.0, "magnetic_order": "none"}, "notes_on_the_results": {"notes": ["The valence and conduction bands overlap, by at least 0.30 eV.", "When HSE06 is made self-consistent with spin–orbit coupling, any gap is still under 0.05 eV."]}, "run_times": {"this_property": ["HSE06 single point with band energies (19 atoms, 49 k-points, bands at 6 k-points): 63 s on 32 vCPUs (AMD EPYC).", "HSE06+SOC single point with band energies (19 atoms, 49 k-points, bands at 2 k-points): 26 min on 8 vCPUs (AMD EPYC).", "Together these used 4.1 vCPU-hours."]}}